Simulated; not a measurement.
{"formula": "TiCrSi2", "space_group": "Pbam", "property": "electric field gradients and quadrupole couplings", "method": {"name": "r²SCAN", "program": "dft", "known_error": "In our tests on 74 crystals, 83 quadrupole couplings of various elements lay typically 10% from the measured ones, and within 25% four times in five, though small ones can be far off."}, "notes": ["The gradients are for atoms at rest. Vzz is the tensor's principal value of largest size. A coupling is the size of eQVzz/h, for the isotope's tabulated quadrupole moment Q (Stone, IAEA, INDC(NDS)-0833, 2021). A site's number counts its element's sites in the structure's order.", "The remaining notes are on the crystal's structure and ground state.", "r²SCAN puts the magnetic metals Cr, Fe and Co too low in energy beside many of their compounds, so one that has been made can seem unstable, most of all where that element is among its competing phases."], "caution": "Some of these results are doubtful; see the notes after them.", "values": {"sites": {"Ti1": {"Vzz_1e21_V_per_m2": -1.06, "asymmetry": 0.93, "Vzz_axis": "towards a neighbouring Si", "isotope": "49Ti", "quadrupole_coupling_size_MHz": 6.34, "highest_NQR_line_MHz": 1.23}, "Ti2": {"Vzz_1e21_V_per_m2": 4.49, "asymmetry": 0.11, "Vzz_axis": "along c", "isotope": "49Ti", "quadrupole_coupling_size_MHz": 26.8, "highest_NQR_line_MHz": 5.74}, "Cr1": {"Vzz_1e21_V_per_m2": -2.99, "asymmetry": 0.25, "isotope": "53Cr", "quadrupole_coupling_size_MHz": 10.9, "highest_NQR_line_MHz": 5.49}, "Cr2": {"Vzz_1e21_V_per_m2": -1.79, "asymmetry": 0.94, "isotope": "53Cr", "quadrupole_coupling_size_MHz": 6.5, "highest_NQR_line_MHz": 3.69}, "Si1": {"Vzz_1e21_V_per_m2": -3.46, "asymmetry": 0.39}, "Si2": {"Vzz_1e21_V_per_m2": -4.14, "asymmetry": 0.12}, "Si3": {"Vzz_1e21_V_per_m2": -6.14, "asymmetry": 0.85}, "Si4": {"Vzz_1e21_V_per_m2": -6.36, "asymmetry": 0.14}, "Si5": {"Vzz_1e21_V_per_m2": 2.6, "asymmetry": 0.06}}}, "structure": {"cell": {"a": 8.686, "b": 9.35, "c": 7.872}, "sites": [["Ti", "4g", 0.1686, 0.18, 0], ["Ti", "8i", 0.1694, 0.4533, 0.2405], ["Cr", "4e", 0, 0, 0.2432], ["Cr", "8i", 0.0795, 0.7523, 0.2469], ["Si", "4g", 0.04, 0.621, 0], ["Si", "4g", 0.1308, 0.898, 0], ["Si", "4h", 0.0376, 0.6261, 0.5], ["Si", "4h", 0.123, 0.9072, 0.5], ["Si", "8i", 0.1739, 0.1825, 0.3483]], "relaxed_in": "r²SCAN", "starting_structure": "a calculated one from the Alexandria database"}, "ground_state": {"method": "r²SCAN", "program": "dft", "energy_above_hull_meV_per_atom": 50, "magnetic_order": "none"}, "notes_on_the_results": {"notes": ["At Cr1, Cr2, Si1, Si2, Si3, Si4 and Si5, a coarser mesh of k-points may change the gradient by up to a quarter, or by 0.04 × 10²¹ V/m² where it is small.", "Where the asymmetry is near 1, Vzz's sign and axis say little."]}, "run_times": {"this_property": ["r²SCAN single point with electric field gradients, 2 runs (48 atoms): 37 s (96 k-points) and 64 s (160 k-points) on 16 vCPUs (Intel Xeon)."]}}